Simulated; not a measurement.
{"formula": "BiRhSe", "space_group": "P2_13", "property": "point defect", "of": {"defect": "P on Se's site"}, "method": {"name": "HSE06 supercell at one k-point, with the atoms held where r²SCAN left them after a search in PBEsol, and corrected for its size", "program": "VASP 6.6.1, with our DFT code for the band gap and the permittivities, and pydefect 0.10.1 for the correction", "known_error": "Only two deep acceptors' levels were checked, which were 0.06 and 0.13 eV deeper than measured."}, "notes": ["This method can miss carriers that trap themselves on low-spin Co in its oxides, so it may miss one on Rh here, and a shallow level may in truth be deep.", "Only the nearest neighbours are listed, so longer bonds may be left out.", "A shallow level's depth isn't the hybrid's own, since the model takes its mass and permittivity from the study in r²SCAN.", "The remaining notes are on the crystal's structure and ground state.", "The ground state's two gaps alone don't show whether spin–orbit coupling has inverted the bands.", "Without spin–orbit coupling, the gap in r²SCAN of a compound of Pb, Bi or Po can be far wider than the real one, as it is in PbTe and Bi₂Te₃.", "With spin–orbit coupling a gap in r²SCAN is usually too narrow, unless the bands are inverted, so it needn't be nearer the real one than the gap without."], "caution": "Some of these results are doubtful; see the notes after them.", "structure": {"cell": {"a": 6.34}, "sites": [["Bi", "4a", 0.3709, 0.3709, 0.3709], ["Rh", "4a", 0.0127, 0.0127, 0.0127], ["Se", "4a", 0.6219, 0.6219, 0.6219]], "relaxed_in": "r²SCAN", "starting_structure": "a calculated one from the Materials Project"}, "values": {"host_band_gap_eV": 0.7, "stable_charges": [0, -1], "transition_levels": [{"charges": "0/-1", "above_valence_band_eV": 0.0, "below_conduction_band_eV": 0.7, "kind": "shallow acceptor"}]}, "ground_state": {"method": "r²SCAN", "program": "our DFT code", "energy_above_hull_meV_per_atom": 0, "magnetic_order": "none"}, "notes_on_the_results": {"notes": ["Charges from +1 to −1 were calculated, in a supercell of 48 atoms whose images lie 11.0 Å apart. There, at one k-point, VASP relaxed six defect structures with PBEsol, and then, with r²SCAN, the best at each charge that the defect held. A relaxation stops, often at its first step in the second functional, once it is predicted to gain under 4 meV more in the first or 8 meV in the second, and that gain is counted. One that runs out of steps may have up to 50 meV left. The size correction (after Kumagai and Oba) uses a static permittivity of 35.", "VASP then ran HSE06 on two of the defect's structures and on the perfect cell, with the atoms held. Those are the states that were stable in r²SCAN or might become so, and the hybrid hasn't tested any other charge. The valence-band top is the perfect cell's highest level, moved by r²SCAN's step from its k-point to the true top, and the gap of 0.7 eV is HSE06's by our DFT code. These values leave out spin–orbit coupling, which narrows the ground state's gap by 0.11 eV.", "As the Fermi level rises through the gap, the defect's charge goes from 0 to −1. (0/−1) is shallow: no deeper state of its hole was found, and a hydrogen-like model with a calculated band mass of 0.34 free-electron masses binds it by under 0.01 eV. No positive state was found to be stable in the gap.", "Counting from the valence-band top, the study from r²SCAN's energies, in the same gap, has (0/−1) shallow, under 0.01 eV from its own band's edge by a hydrogen-like model.", "At a charge of −1, it has 3 Rh at 2.45 Å and 1 Bi at 2.68 Å, where Se had 3 Rh at 2.56 Å and 1 Bi at 2.76 Å.", "In HSE06 some of the charge is in a band at a charge of 0, so that state is left out.", "These further numbers aren't settled. A state at a charge of 0 isn't counted, since some of the charge is in a band. If it is counted, then by HSE06's own states, at 0 and −1, (0/−1) lies 0.03 eV above the valence-band top. The energy of so spread a hole depends on the cell. At its one k-point, the perfect crystal's highest filled level lies 0.27 eV below the valence-band top, and the hole gains up to 0.13 eV by exchange with itself."]}, "run_times": {"this_property": ["Our DFT code, HSE06 single point with band energies (12 atoms, 54 k-points, bands at 4 k-points): 3.2 min on 16 vCPUs (Intel Xeon).", "Our DFT code, HSE06 single point (12 atoms, 54 k-points): 29 s on 16 vCPUs (Intel Xeon).", "Our DFT code, r²SCAN single point with band energies (12 atoms, 5×5×5 k-mesh, bands at 4 k-points): 16 s on 4 vCPUs (Intel Xeon).", "Our DFT code, r²SCAN DFPT Γ-point phonons, permittivity and Born charges with their ground state (12 atoms, 250 k-points, 360-point k-mesh for the field's response in a reduced basis): 33 min on 16 vCPUs (Intel Xeon).", "pydefect, finite-size charge corrections, 7 runs: 2 s each on 4 vCPUs (AMD EPYC), summing to 14 s.", "Its runs, timed or not, include those on the perfect crystal, and the semilocal search for the defect's structures."]}}